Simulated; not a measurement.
{"property": "hyperfine couplings of a paramagnetic defect, as ESR and ENDOR would see them", "host": "zinc-blende InP", "formula": "InP", "defect": "Cr on a site of In", "symbol": "Cr_In", "charge": -1, "spin_S": "2", "method": "Every coupling is calculated by DFT, and not measured, in the plane-wave PAW program VASP 6.6.1 (a patched build), with the tensors as in Szász, Hornos, Marsman and Gali (Phys. Rev. B 88, 075202). Each is under its method's name: the screened hybrid HSE06; DD-PBE0, an unscreened hybrid with a share of 1/ε∞ = 0.103 of exact exchange (with ε∞ from r²SCAN in our DFT code); the meta-GGA r²SCAN; or the GGA PBEsol. With less exact exchange a trapped carrier tends to spread further. The cell has 216 sites, on r²SCAN's lattice from our DFT code, with one mean-value k-point, a cutoff of 400 eV and the PAW files Cr_pv, In and P_GW. The starting structure and the spin came from an earlier search over sites, shapes and spins, in r²SCAN and HSE06 in our DFT code. HSE06 relaxed it at that spin, aiming at forces under 0.05 eV/Å. Each method was then made self-consistent at that one structure and spin, from HSE06's orbitals. To show the one k-point's error, which is probably smaller in the hybrids, PBEsol was also run on a 2×2×2 Monkhorst–Pack mesh. The contact term includes VASP's perturbative term for the core's polarisation at Cr, which VASP finds with a GGA's potential in every method. It leaves out the frozen core's polarisation at In and P. No quadrupole coupling is given for In, as the field gradient there depends too much on the PAW file or on spin–orbit coupling. No zero-field splitting is given, since this method can't give one for spins on heavier atoms or on separate anions. The calculation is scalar-relativistic, with no spin–orbit coupling, and so has no g shift and no orbital term. It has no vibrations either. Nuclear spins, moments and abundances are from EasySpin's table, after Stone (IAEA INDC(NDS)-0658 and 0650).", "lab_check": "For transition-metal guests' own nuclei, the method missed its check against 28 measured couplings: HSE06's median error in a coupling's size was 39%, with 8 within 30%. DD-PBE0's was 39%, r²SCAN's 51% and PBEsol's 48%. Even the 16 d³ and d⁵ ions of V to Fe, which have little orbital moment, were all too small in size in HSE06, by 30 to 57%. The 5 d⁷ and d⁸ ions of Co, Ni and Cu, whose orbital term is left out, were all too large, by 15 to 216%. For nuclei other than transition-metal guests' own, the method passed its check against 73 measured couplings of 45 centres: HSE06's median error in a coupling's size was 7%, with 65 within 30%. DD-PBE0's was 7%, r²SCAN's 10% and PBEsol's 19%. HSE06's median error in 16 measured quadrupole couplings' sizes was 8%, and 58 of 71 centres had the point group of their source's model. Signs weren't checked, and many of the measured values were read from abstracts or from others' tables. Another 8 measured centres have no finished calculation.", "known_error": "In tests in HSE06 on a few centres, the largest coupling of the atom with the most spin changed by up to 7% in a cell twice as large (5 centres, in SiC, AlN, Si₃N₄ and HfO₂), by up to 3% with a higher cutoff and finer grids (9 centres), and by under 1% when relaxed further (10). In the first two of those tests, weaker couplings changed by up to 11% and 6%. All of those were at the Γ point. For five more centres in smaller cells of InGaZnO₄, In₂O₃ and ZnO, three of them at a mean-value point, the higher cutoff and finer grids changed none by over 4%. In narrower gaps the spin reaches further, and the errors are larger: for Se⁺ in Si, in PBEsol, 512 sites on a mesh changed the nearest Si's coupling by about 20%, and a weaker one by over a factor of two. Each PAW file was tested on a few small radicals or free ions, against all-electron X2C in PySCF in the same functional, with the coupling's operator by our own code. Each isotope below has VASP's error in a for the worst test with s-like spin, and for the worst with pure p or d spin, whose a comes from polarisation alone, where there was such a test. Those errors are percentages of the all-electron HSE06 value, and a positive one lies on the side away from zero. With p or d spin, much of r²SCAN's and PBEsol's difference from HSE06 in a is this error in the core's treatment, so b and the atoms' spins compare the functionals more fairly. The field gradients weren't tested in that way. Quadrupole couplings of B, Zn, Ga, Ge and In may be somewhat off. Searching 47 defects again, with three times the random moves, found a state that was over 0.1 eV lower at 5 of their 154 stable charges (3%), all in oxides.", "definitions": "Couplings are for H = S·A·I, with the state's whole spin S, and include the sign of the isotope's magnetic moment. The isotropic part a is the contact term. The axial part b is half of the dipolar principal value of largest size, so an axial tensor has a + 2b along its axis and a − b across it. At g = 2, 28.0 MHz splits a line by 1 mT. Vzz is the electric field gradient's principal value of largest size, and η is |Vxx − Vyy|/|Vzz|. In the methods other than HSE06, b and Vzz are from the principal values whose axes lie nearest to HSE06's. An atom's spin is the net spin, in electrons, of all the space that is nearer to it than to any other atom, so a vacancy's is shared among its neighbours. The parts by angular momentum are those within its PAW sphere, which misses much of a diffuse orbital and can take in some of a neighbour's. Places are in Å from the defect's middle. They and the axes are in the Cartesian frame of the primitive cell below. A small v is a vacancy.", "notes": ["In DD-PBE0, r²SCAN and PBEsol the spin has clearly less symmetry than the point group given, so the values there are means over unlike nuclei or directions.", "Spin lies in the d shell of Cr. Except in high-spin d⁵ and octahedral d³, the missing orbital term can change its couplings by up to a factor of three, or even their sign."], "structure_in_HSE06": {"in_words": "One Cr lies on a 4-fold site of In, with 4 P at 2.45 to 2.48 Å.", "atoms_as_element_x_y_z_spin": ["Cr 0.00 0.00 0.00 3.85", "P 1.45 -1.45 -1.35 -0.02", "P 1.46 1.45 1.35 -0.02", "P -1.45 -1.46 1.36 -0.02", "P -1.45 1.45 -1.38 -0.02"]}, "spin_on_all_atoms_by_element": {"HSE06": {"Cr": 3.85, "In": 0.16, "P": -0.01}, "DD-PBE0": {"Cr": 3.77, "In": 0.2, "P": 0.03}, "r²SCAN": {"Cr": 3.79, "In": 0.21, "P": 0.0}, "PBEsol": {"Cr": 3.65, "In": 0.26, "P": 0.09}, "PBEsol on the mesh": {"Cr": 3.65, "In": 0.26, "P": 0.09}}, "isotopes": {"⁵³Cr": {"I": "3/2", "γ/2π_MHz/T": -2.411, "Q_barn": -0.15, "natural_abundance_percent": 9.501, "tests_on_radicals": {"with pure d spin": {"all_electron_a_in_HSE06_MHz": 62.9, "VASP's_error_percent": {"HSE06": 1, "r²SCAN": 27, "PBEsol": 7}}}}, "¹¹⁵In": {"I": "9/2", "γ/2π_MHz/T": 9.386, "Q_barn": 0.77, "natural_abundance_percent": 95.71, "tests_on_radicals": {"with s-like spin": {"all_electron_a_in_HSE06_MHz": 3007, "VASP's_error_percent": {"HSE06": -1, "r²SCAN": 1, "PBEsol": 4}}, "with pure p spin": {"all_electron_a_in_HSE06_MHz": -489, "VASP's_error_percent": {"HSE06": 8, "r²SCAN": 53, "PBEsol": 2}}, "VASP's_error_in_b_in_HSE06_percent": 2}}, "³¹P": {"I": "1/2", "γ/2π_MHz/T": 17.251, "natural_abundance_percent": 100.0, "tests_on_radicals": {"with s-like spin": {"all_electron_a_in_HSE06_MHz": 1159, "VASP's_error_percent": {"HSE06": 2, "r²SCAN": -4, "PBEsol": 3}}, "with pure p spin": {"all_electron_a_in_HSE06_MHz": 131, "VASP's_error_percent": {"HSE06": 14, "r²SCAN": -21, "PBEsol": 31}}, "VASP's_error_in_b_in_HSE06_percent": -1}}}, "about_the_shells": "No symmetry was imposed on the runs. The approximate point group has those of the crystal's operations that keep the nearby atoms within 0.07 Å (0.2 Å in a flexible network, if its bonds match), and the main spins and their couplings within 15%, in HSE06 or on a mesh if one was run. Spins and tensors are averaged over it, since the supercell and its k-point often have less symmetry than the defect. Where they split like nuclei by more than that, the group found is too low. A shell is the nuclei of one element that lie about as far from the defect's middle and whose principal values match within about 5% of the largest, by symmetry or by chance. Its values are their mean, and its place, neighbours and axis are those of one of them. Only the defect's own atoms, those with the most spin and the most strongly coupled are given, and none that lies nearly as close to the defect's image in the next cell. The values are for one frozen structure, whose spin can be gathered on fewer atoms than ESR finds. A real centre that hops or tunnels between like distortions shows their average, and one on another of the host's sites may differ.", "approximate_point_group": "D2d", "shells": [{"nucleus": "⁵³Cr", "count": 1, "role": "the defect's own and the one with the most spin in HSE06", "place_Å": "0.00 0.00 0.00", "neighbours": "4 P at 2.45 to 2.48 Å", "spin_on_each_atom": {"HSE06": 3.85, "DD-PBE0": 3.772, "r²SCAN": 3.787, "PBEsol": 3.644, "PBEsol on the mesh": 3.649}, "spin_in_its_sphere_in_HSE06": {"s": 0.046, "p": 0.046, "d": 3.488}, "isotropic_a_MHz": {"HSE06": 15.7, "DD-PBE0": 13.6, "r²SCAN": 6.21, "PBEsol": 12.3, "PBEsol on the mesh": 12.3}, "core's_part_of_a_in_HSE06_MHz": 50.4, "axial_b_MHz": {"HSE06": -3.74, "DD-PBE0": -3.04, "r²SCAN": -2.73, "PBEsol": -2.28, "PBEsol on the mesh": -2.32}, "principal_values_in_HSE06_MHz": [19.5, 19.5, 8.23], "axis_of_b_in_HSE06": "0.00 0.00 1.00", "quadrupole_coupling_eQVzz/h_MHz": {"HSE06": 18.3, "DD-PBE0": 12.6, "r²SCAN": 11.5, "PBEsol": 7.13, "PBEsol on the mesh": 7.34}, "η_in_HSE06": 0.0}, {"nucleus": "¹¹⁵In", "count": 4, "place_Å": "2.96 -2.96 -0.01", "from_the_nearest_atom_with_the_most_spin_Å": 4.19, "neighbours": "4 P at 2.53 to 2.56 Å", "spin_on_each_atom": {"HSE06": 0.015, "DD-PBE0": 0.018, "r²SCAN": 0.019, "PBEsol": 0.02, "PBEsol on the mesh": 0.02}, "spin_in_its_sphere_in_HSE06": {"s": 0.006, "p": 0.007, "d": 0.002}, "isotropic_a_MHz": {"HSE06": 40.7, "DD-PBE0": 50.3, "r²SCAN": 55.1, "PBEsol": 59.7, "PBEsol on the mesh": 59.8}, "axial_b_MHz": {"HSE06": 1.1, "DD-PBE0": 1.11, "r²SCAN": 1.23, "PBEsol": 0.99, "PBEsol on the mesh": 1.0}, "principal_values_in_HSE06_MHz": [42.9, 39.7, 39.5], "axis_of_b_in_HSE06": "0.46 -0.46 0.76"}, {"nucleus": "¹¹⁵In", "count": 8, "place_Å": "2.91 -0.03 -2.89", "from_the_nearest_atom_with_the_most_spin_Å": 4.1, "neighbours": "4 P at 2.55 to 2.58 Å", "spin_on_each_atom": {"HSE06": 0.009, "DD-PBE0": 0.011, "r²SCAN": 0.012, "PBEsol": 0.014, "PBEsol on the mesh": 0.014}, "spin_in_its_sphere_in_HSE06": {"s": 0.005, "p": 0.005}, "isotropic_a_MHz": {"HSE06": 31.3, "DD-PBE0": 40.8, "r²SCAN": 46.0, "PBEsol": 52.1, "PBEsol on the mesh": 52.0}, "axial_b_MHz": {"HSE06": 0.76, "DD-PBE0": 0.72, "r²SCAN": 0.81, "PBEsol": 0.64, "PBEsol on the mesh": 0.64}, "principal_values_in_HSE06_MHz": [32.8, 30.7, 30.3], "axis_of_b_in_HSE06": "-0.47 -0.50 0.73"}, {"nucleus": "³¹P", "count": 4, "place_Å": "-1.45 -1.46 1.36", "from_the_nearest_atom_with_the_most_spin_Å": 2.46, "neighbours": "1 Cr at 2.46 Å and 3 In at 2.53 to 2.55 Å", "spin_on_each_atom": {"HSE06": -0.017, "DD-PBE0": -0.014, "r²SCAN": -0.021, "PBEsol": -0.006, "PBEsol on the mesh": -0.006}, "spin_in_its_sphere_in_HSE06": {"s": -0.006, "p": -0.041, "d": 0.009}, "isotropic_a_MHz": {"HSE06": -24.9, "DD-PBE0": -22.1, "r²SCAN": -25.8, "PBEsol": -21.7, "PBEsol on the mesh": -21.8}, "axial_b_MHz": {"HSE06": -2.56, "DD-PBE0": -2.93, "r²SCAN": -3.18, "PBEsol": -3.03, "PBEsol on the mesh": -3.06}, "principal_values_in_HSE06_MHz": [-30.0, -22.8, -21.8], "axis_of_b_in_HSE06": "-0.46 -0.46 0.75"}, {"nucleus": "³¹P", "count": 4, "place_Å": "4.45 4.45 1.47", "from_the_nearest_atom_with_the_most_spin_Å": 6.46, "neighbours": "4 In at 2.55 to 2.56 Å", "spin_on_each_atom": {"HSE06": 0.007, "DD-PBE0": 0.009, "r²SCAN": 0.01, "PBEsol": 0.011, "PBEsol on the mesh": 0.011}, "spin_in_its_sphere_in_HSE06": {"s": 0.001, "p": 0.003}, "isotropic_a_MHz": {"HSE06": 6.68, "DD-PBE0": 9.03, "r²SCAN": 10.3, "PBEsol": 12.8, "PBEsol on the mesh": 12.8}, "axial_b_MHz": {"HSE06": 0.62, "DD-PBE0": 0.7, "r²SCAN": 0.7, "PBEsol": 0.72, "PBEsol on the mesh": 0.74}, "principal_values_in_HSE06_MHz": [7.91, 6.11, 6.01], "axis_of_b_in_HSE06": "0.61 0.61 0.49"}, {"nucleus": "¹¹⁵In", "count": 4, "place_Å": "-5.91 5.91 0.00", "from_the_nearest_atom_with_the_most_spin_Å": 8.36, "neighbours": "4 P at 2.55 to 2.56 Å", "spin_on_each_atom": {"HSE06": 0.002, "DD-PBE0": 0.002, "r²SCAN": 0.002, "PBEsol": 0.003, "PBEsol on the mesh": 0.003}, "spin_in_its_sphere_in_HSE06": {"p": 0.001}, "isotropic_a_MHz": {"HSE06": 3.51, "DD-PBE0": 5.3, "r²SCAN": 5.89, "PBEsol": 8.27, "PBEsol on the mesh": 8.22}, "axial_b_MHz": {"HSE06": 0.12, "DD-PBE0": 0.15, "r²SCAN": 0.16, "PBEsol": 0.17, "PBEsol on the mesh": 0.18}, "principal_values_in_HSE06_MHz": [3.75, 3.4, 3.38], "axis_of_b_in_HSE06": "-0.41 0.41 0.81"}, {"nucleus": "³¹P", "count": 8, "place_Å": "4.41 -1.47 -4.41", "from_the_nearest_atom_with_the_most_spin_Å": 6.41, "neighbours": "4 In at 2.56 to 2.58 Å", "spin_on_each_atom": {"HSE06": 0.0, "DD-PBE0": 0.001, "r²SCAN": 0.001, "PBEsol": 0.002, "PBEsol on the mesh": 0.001}, "isotropic_a_MHz": {"HSE06": 2.53, "DD-PBE0": 4.27, "r²SCAN": 4.7, "PBEsol": 7.38, "PBEsol on the mesh": 7.3}, "axial_b_MHz": {"HSE06": 0.07, "DD-PBE0": 0.11, "r²SCAN": 0.11, "PBEsol": 0.16, "PBEsol on the mesh": 0.15}, "principal_values_in_HSE06_MHz": [2.67, 2.49, 2.41], "axis_of_b_in_HSE06": "-0.20 0.74 0.65"}, {"nucleus": "³¹P", "count": 8, "place_Å": "4.44 -1.48 1.47", "from_the_nearest_atom_with_the_most_spin_Å": 4.9, "neighbours": "4 In at 2.55 to 2.57 Å", "spin_on_each_atom": {"HSE06": 0.001, "DD-PBE0": 0.002, "r²SCAN": 0.002, "PBEsol": 0.002, "PBEsol on the mesh": 0.002}, "isotropic_a_MHz": {"HSE06": 1.28, "DD-PBE0": 1.71, "r²SCAN": 1.73, "PBEsol": 2.34, "PBEsol on the mesh": 2.28}, "axial_b_MHz": {"HSE06": 0.23, "DD-PBE0": 0.22, "r²SCAN": 0.22, "PBEsol": 0.2, "PBEsol on the mesh": 0.2}, "principal_values_in_HSE06_MHz": [1.74, 1.14, 0.97], "axis_of_b_in_HSE06": "0.92 -0.37 0.15"}], "agreement_between_methods": {"about": "Each is against HSE06. The overlap is 1 − Σ|s − s′|/Σ(|s| + |s′|) over all atoms, and is 1 where their spins are the same. The counts and the mean are over the shells above that have a principal value of 5 MHz or more in HSE06, and the mean is of the changes' sizes, in the principal value whose axis lies nearest to that of HSE06's largest.", "DD-PBE0": {"overlap_of_the_atoms'_spins": 0.98, "shells_with_the_same_sign_of_a": "5 of 5", "same_strongest_shell": true, "mean_change_in_the_largest_principal_value_percent": 21}, "r²SCAN": {"overlap_of_the_atoms'_spins": 0.98, "shells_with_the_same_sign_of_a": "5 of 5", "same_strongest_shell": true, "mean_change_in_the_largest_principal_value_percent": 38}, "PBEsol": {"overlap_of_the_atoms'_spins": 0.95, "shells_with_the_same_sign_of_a": "5 of 5", "same_strongest_shell": true, "mean_change_in_the_largest_principal_value_percent": 44}}, "host_crystal": {"space_group": "F-43m", "primitive_cell_Å": ["2.9534 -2.9534 0.0000", "-2.9534 0.0000 -2.9533", "2.9534 2.9534 0.0000"], "supercell_matrix": [[-3, -6, -3], [-3, 0, 3], [-3, 0, -3]], "nearest_image_Å": 17.7}, "run_times": ["a rough start in PBEsol or PBEsol+U, an HSE06 relaxation, and the couplings in HSE06 and then in the three other methods, and in PBEsol on a mesh, in VASP (216 atoms): 41,377 s on 32 vCPUs (AMD EPYC)."]}